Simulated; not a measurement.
{"formula": "TlFe3(SO4)2(OH)6", "space_group": "R-3m", "property": "effective masses", "method": {"name": "r²SCAN+U without spin–orbit coupling or phonons, as the bare bands' conductivity masses, averaged over each edge's carriers at 300 K", "program": "The DFT code and BoltzTraP2 26.3.1"}, "notes": ["A carrier's mass is the harmonic mean over directions.", "The distance to the next band is the least at one k-point, among the states within 0.1 eV of the edge.", "The masses are averaged over magnetic domains.", "A density-of-states mass is that of one band with both spins which would hold as many carriers.", "Spin–orbit coupling on its heavy atoms can change the masses markedly.", "The moments are held in their order, which a real crystal may have lost at 300 K. Another order, even of nearly the same energy, can halve or double a heavy mass.", "Values are capped at 50 mₑ. A heavier mass is only rough, and the interpolation's noise can make it far too light.", "These masses can depend strongly on the U, and with the same U two codes differed by a quarter in one of our tests. Real carriers in such a crystal may hop as small polarons, which are left out.", "Coordinates of k are in the reciprocal axes of the conventional cell.", "The remaining notes are on the crystal's structure and ground state.", "In our tests on oxides, the gap in r²SCAN with a U missed measured ones by 0.5 eV on average, and was about as often too wide as too narrow.", "r²SCAN+U can choose the wrong magnetic order, or give one to a crystal that really has none."], "caution": "Some of these results are doubtful; see the notes after them.", "structure": {"cell": {"a": 7.365, "c": 17.638}, "sites": [["Tl", "3a", 0, 0, 0], ["Fe", "9d", 0.5, 0, 0.5], ["H", "18h", 0.1382, 0.8618, 0.5557], ["S", "6c", 0, 0, 0.3053], ["O", "6c", 0, 0, 0.3882], ["O", "18h", 0.1097, 0.8903, 0.7235], ["O", "18h", 0.1281, 0.8719, 0.1373]], "relaxed_in": "r²SCAN+U (U = 2.5 eV on Fe)", "starting_structure": "a measured one from the Crystallography Open Database"}, "values": {"electron_mass_mₑ": 5.2, "electron_masses_by_direction_mₑ": {"in the ab plane": 3.5, "along c": "over 50"}, "electron_density_of_states_mass_mₑ": 9.2, "effective_density_of_conduction_states_at_300_K_per_cm3": 7e+20, "conduction_bottom_at": "Γ", "distance_to_the_next_conduction_band_of_its_spin_eV": 0.0, "distance_to_the_conduction_bottom_of_the_other_spin_eV": 0.19, "hole_mass_mₑ": 1.5, "hole_masses_by_direction_mₑ": {"in the ab plane": 1.8, "along c": 1.2}, "hole_density_of_states_mass_mₑ": 1.0, "effective_density_of_valence_states_at_300_K_per_cm3": 2.6e+19, "valence_top_at": "zone-boundary point k = (0, 0.5, 1)", "distance_to_the_next_valence_band_of_its_spin_eV": 0.69, "distance_to_the_valence_top_of_the_other_spin_eV": 0.09}, "ground_state": {"method": "r²SCAN+U", "program": "dft", "energy_above_hull_meV_per_atom": 0, "magnetic_order": "ferrimagnetic", "kind_of_order_is_decided_in_this_method": false}, "notes_on_the_results": {"notes": ["Electrons, whose edge lies at Γ: 3.48 mₑ in the ab plane and 160 along c, with a harmonic mean of 5.16. Their density-of-states mass, that of one band with both spins which would hold as many carriers as all their valleys do, is 9.23 mₑ. At the edge's own wavevector, the next band of its spin lies 0.05 eV higher. Among the states within 0.1 eV of the edge, that vertical distance falls to zero. The other spin's edge lies about 0.19 eV higher.", "The remaining notes are on the crystal's structure and ground state.", "The crystal's relaxation began in space group R32 with 26 atoms in the primitive cell, and ended within 0.03 Å of the higher symmetry of space group R-3m.", "The magnetic order is undecided, since the lowest states are too close to rank with confidence.", "The gap depends on the order: in r²SCAN+U and on the same k-points, another state, with opposed spins and no net moment, has a gap that is 0.17 eV wider.", "A non-collinear magnetic order, of which none was calculated, is likely to be lower.", "In its magnetic order, a distortion shifts atoms by up to 0.01 Å, which is averaged out in the structure that is given."], "on_the_method": {"known_error": "We have no test on magnets or on bands as narrow as its electrons', whose masses depend strongly on the functional and the U, and whose real carriers often hop as small polarons."}}, "run_times": {"this_property": ["r²SCAN+U single point with band energies, 5 runs (26 atoms, 6×6×6 k-mesh, spin-polarised): from 27 s (bands at 57 k-points) to 85 s (bands at 293 k-points) on 16 vCPUs (AMD EPYC), summing to 5.1 min.", "BoltzTraP2, band interpolation and Boltzmann transport (26 atoms, 12 bands, 562 irreducible k-points): 11 s on 4 vCPUs (AMD EPYC).", "Together these used 82 vCPU-minutes."]}}